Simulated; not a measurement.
{"formula": "Sr3MgPtO6", "space_group": "R-3c", "property": "surface energy and band edges", "of": {"face": "(0 1 -1 2)", "termination": "half a plane of SrMg, with O at 0.54 Å beneath it as cut"}, "method": {"name": "r²SCAN on a slab, with HSE06 for the band edges that are marked so", "program": "dft", "known_error": "In our tests on ten faces, ionisation energies were on average 0.4 eV off in HSE06 and 0.8 in r²SCAN, and up to 1.1 and 1.7 too low (MgO), and seven faces' affinities 0.3 and 0.4 eV off on average, and up to 0.9 and 1.2; the surface energy is untested."}, "notes": ["The band edges are the crystal's own, and leave out the face's states in the gap.", "The cut leaves half of one plane on each side, and a face that ends in a whole plane can have very different values.", "The cut breaks 18.6 Sr–O (2.47 to 2.72 Å) and 9.3 Mg–O (2.16 Å) bonds per nm², for the two new faces together.", "The slab is bare and stoichiometric. A learned potential (PET-OMat) chose its cut and starting positions, from which r²SCAN relaxed it, with its middle held. A reconstruction may have been missed.", "The values leave out spin–orbit coupling.", "The remaining notes are on the crystal's structure and ground state.", "In our tests on compounds of Rh, Ir, Pd, Pt or Au with oxygen or a halogen, the gap in r²SCAN was typically 30 to 50% narrower than HSE06's, which may itself be too wide."], "caution": "Some of these results are doubtful; see the notes after them.", "values": {"surface_energy_J_per_m2": 1.56, "ionisation_energy_eV": 2.62, "electron_affinity_eV": -0.54, "ionisation_energy_hse06_eV": 3.31, "electron_affinity_hse06_eV": -1.18, "gap_at_face_eV": 1.19, "empty_surface_states_below_conduction_bottom_eV": 1.96, "tensile_surface_stress_averaged_over_directions_N_per_m": 0.2, "outer_atoms_move_out_from_slab_middle_A": {"Sr": -0.15, "Mg": -0.18}}, "structure": {"cell": {"a": 9.637, "c": 11.114}, "sites": [["Sr", "18e", 0.3655, 0, 0.25], ["Mg", "6a", 0, 0, 0.25], ["Pt", "6b", 0, 0, 0], ["O", "36f", 0.0211, 0.1724, 0.3841]], "relaxed_in": "r²SCAN", "starting_structure": "a measured one from the Crystallography Open Database", "slab": {"atoms": 110, "thickness_A": 23.1, "surface_cell": {"a": 6.68, "b": 9.64, "gamma": 90.0}}}, "ground_state": {"method": "r²SCAN", "program": "dft", "energy_above_hull_meV_per_atom": 0, "magnetic_order": "none"}, "notes_on_the_results": {"notes": ["The lowest of the face's empty states lies only 1.43 eV under the vacuum level, and so may reach well outside the face.", "Another cut of this face gives 1.5 J/m², as the mean of its two sides."]}, "run_times": {"this_property": ["The learned potential PET-OMat, first guess at the structure, which DFT may not use (22 atoms): 13 s on 4 vCPUs (AMD EPYC).", "The learned potential PET-OMat, screening and relaxations of candidate slabs, 3 runs (at most 128 atoms): from 58 s (1 face) to 8.1 min (12 faces) on 16 vCPUs, summing to 12 min.", "r²SCAN relaxation in a fixed cell, 8 runs (cell with vacuum): from 26 s (66 atoms, 6 k-points, 5 steps) to 2.5 min (110 atoms, 12 k-points, 7 steps) on 16 vCPUs (AMD EPYC), summing to 8.0 min.", "r²SCAN single point, 13 runs (cell with vacuum): from 13 s (66 atoms, 4 k-points) to 88 s (110 atoms, 15 k-points) on 16 vCPUs (AMD EPYC), summing to 7.3 min.", "r²SCAN single point, 5 runs: from 12 s (22 atoms, 36 k-points) to 36 s (22 atoms, 120 k-points) on 4 vCPUs (AMD EPYC), summing to 2.2 min.", "r²SCAN single point with band energies, 4 runs (cell with vacuum): from 90 s (66 atoms, 9 k-points, bands at 20 k-points) to 2.6 min (110 atoms, 15 k-points, bands at 14 k-points) on 16 vCPUs (AMD EPYC), summing to 7.9 min.", "r²SCAN single point with band energies (22 atoms, 3×3×3 k-mesh, bands at 1 k-point): 8 s on 4 vCPUs (AMD EPYC).", "HSE06 single point with band energies (22 atoms, 3×3×3 k-mesh, bands at 3 k-points): 19 s on 16 vCPUs (AMD EPYC).", "HSE06 single point, 4 runs (cell with vacuum): from 52 s (44 atoms, 4 k-points) to 2.6 min (66 atoms, 6 k-points) on 16 vCPUs (AMD EPYC), summing to 6.4 min.", "Together these used 11 vCPU-hours.", "These runs were for 4 cuts of its faces together."]}}